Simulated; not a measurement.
{"formula": "ZnAl2VO6", "space_group": "C2/c", "property": "band gap", "method": {"name": "HSE06, without phonons or spin–orbit coupling", "program": "dft", "known_error": "In our tests on seven magnetic oxides of Ti or V, HSE06's gap was 0.9 to 2.2 eV wider than the measured one."}, "notes": ["HSE06's band edges were sought on its k-mesh, at points where the ground state's bands lie at or near their edges, and where its own levels pointed to a narrower gap. So a place that symmetry doesn't fix is usually taken from those bands, and is only rough.", "Excitations within a partly filled d shell can absorb light far below this gap.", "Coordinates of k are in the reciprocal axes of the conventional cell.", "The remaining notes are on the crystal's structure and ground state.", "r²SCAN+U can choose the wrong magnetic order, or give one to a crystal that really has none.", "A U can give moments to a compound with one d electron that really has none, as it does the metal SrVO₃, and VO₂, whose ions really pair."], "structure": {"cell": {"a": 10.142, "b": 8.097, "c": 5.672, "beta": 111.24}, "sites": [["Zn", "4e", 0, 0.2041, 0.25], ["Al", "8f", 0.2163, 0.0885, 0.7506], ["V", "4e", 0, 0.5977, 0.25], ["O", "8f", 0.0957, 0.3951, 0.1408], ["O", "8f", 0.1431, 0.2877, 0.7383], ["O", "8f", 0.1484, 0.0404, 0.4272]], "relaxed_in": "r²SCAN+U (U = 1 eV on V)", "starting_structure": "a calculated one from the Alexandria database"}, "values": {"band_gap_eV": 2.92, "gap_type": "direct", "valence_top_at": "near k = (0, 0.5, 0)", "conduction_bottom_at": "near k = (0, 0.5, 0)", "least_direct_gap_eV": 2.92, "sizes_of_the_largest_moments_within_atomic_spheres_μB": {"V": 0.74}}, "ground_state": {"method": "r²SCAN+U", "program": "dft", "energy_above_hull_meV_per_atom": 104, "band_gap_eV": 1.34, "magnetic_order": "ferromagnetic"}, "notes_on_the_results": {"notes": ["Both edges belong to the majority spin."]}, "run_times": {"this_property": ["HSE06 single point with band energies (20 atoms, 36 k-points, bands at 7 k-points, spin-polarised): 32 s on 16 vCPUs (AMD EPYC)."]}}